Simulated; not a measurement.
{"formula": "Sc2(CN2)3", "space_group": "R-3c", "property": "point defect", "of": {"defect": "Hf on Sc's site"}, "method": {"name": "r²SCAN supercell at one k-point, searched from several starting structures in PBEsol, relaxed in VASP, given its energies by single points in our DFT code, corrected for its size, and set against HSE06's band edges", "program": "VASP 6.6.1 for the supercells' structures, with our DFT code for their energies, our DFT code for the band edges and the permittivity, and pydefect 0.10.1 for the correction", "known_error": "Twenty donors' levels were 0.15 eV from measured ones on average, but the seven deeper than 0.1 eV were 0.4 off and the worst 1.4; formation energies were 0.5 eV off for Schottky and Frenkel pairs, nearly all in halides, and a like calculation of neutral oxygen vacancies was 0.8 eV off. All those tests but the oxygen vacancies' had VASP's energies for the supercells, and not our DFT code's. The cells weren't relaxed again in our DFT code, which would usually change the energies only slightly."}, "notes": ["Charges from +1 to −3 were calculated, in a supercell of 66 atoms whose images lie 10.2 Å apart. There, at one mean-value k-point, away from Γ, VASP relaxed 19 defect structures with PBEsol, and then, with r²SCAN, the best at each charge that the defect held. A relaxation stops, often at its first step in the second functional, once it is predicted to gain under 4 meV more in the first or 8 meV in the second, and that gain is counted. One that runs out of steps may have up to 50 meV left. The size correction (after Kumagai and Oba) uses a static permittivity of 7.6 to 18.4 by axis.", "Where Hf has a partly filled d or f shell, its levels are less sure, since r²SCAN misplaces such a shell.", "Each charge's spin was chosen at a k-point that splits degenerate levels, and in PBEsol unless another came close there, so a higher one may be the true one. Only the nearest neighbours are listed, so longer bonds may be left out. HSE06 often makes so wide a gap too narrow, by a few tenths of an eV or, in the widest, by over 2 eV, so levels may lie further from one edge or both than is given, and one just inside the true gap may be missed. The edges' error also passes into the formation energies of charged states, and of those with a shallow or localised carrier.", "Spin–orbit coupling is left out, though it is strong in the 5d shell of Hf, so any level or spin that involves that shell is less sure.", "The remaining notes are on the crystal's structure and ground state.", "The gap in r²SCAN is typically 20 to 30% too narrow, by our tests."], "caution": "Some of these results are doubtful; see the notes after them.", "values": {"host_band_gap_eV": 4.67, "stable_charges": [1, -1], "further_charges_may_be_stable": true, "transition_levels": [{"charges": "+1/-1", "above_valence_band_eV": 3.84, "below_conduction_band_eV": 0.83}], "formation_energy_with_fermi_level_at_valence_band_top_eV": {"+1": -1.87, "-1": 5.81}, "formation_energy_with_fermi_level_in_mid_gap_eV": 0.47, "growth_for_these_energies": {"chemical_potentials_from_elements_at_0_K_eV": {"Hf": -4.36, "Sc": -4.16}, "in_equilibrium_with": ["elemental C", "solid ScN from the Materials Project", "solid Sc₅HfN₆ from Alexandria"]}}, "structure": {"cell": {"a": 5.958, "c": 28.96}, "sites": [["Sc", "12c", 0, 0, 0.1649], ["C", "18e", 0.3026, 0, 0.25], ["N", "36f", 0.0011, 0.4021, 0.957]], "relaxed_in": "r²SCAN", "starting_structure": "a calculated one from the Materials Project"}, "ground_state": {"method": "r²SCAN", "program": "our DFT code", "energy_above_hull_meV_per_atom": 0, "magnetic_order": "none"}, "notes_on_the_results": {"notes": ["Aligned by the mean electrostatic potential, HSE06's valence-band top lies 0.46 eV below r²SCAN's, and its conduction-band bottom 0.50 eV above r²SCAN's, whose gap is 3.71 eV with the supercell's settings. Unless it is said below, a deep level stays put while those edges move, so its depth changes by that edge's shift.", "The formation energies and levels are from single points in our DFT code with r²SCAN, at the same k-point, on the structures that VASP relaxed: the perfect cell's and the defect's at charges of +1, 0, −1, −2 and −3. The elements' energies are our DFT code's too, as the chemical potentials are. The structures, the spins, the orbitals that decide which states count, the trapped electron's binding and the relaxation that follows a capture are VASP's. So are r²SCAN's own gap and band edges above.", "The level (+1/−1) is where those two charges cross, but the charge 0 may be stable between them, since the search for a trapped electron found only one that has at most a quarter of its orbital on any one atom, and whose depth this method can't give. Such a carrier can still be a small polaron that one atom shares with its neighbours. By r²SCAN or r²SCAN+rVV10, with the self-interaction taken out, most that we examined had over two thirds of their orbital on seven atoms. The charge of −1 may not be stable at all, since the state at a charge of 0 may lie lower. It isn't clear whether one of its orbitals shifts with a band edge from r²SCAN to HSE06, which leaves its level (−1/−2) unsettled.", "At a charge of +1, it has 6 N at 2.13 to 2.18 Å, where Sc had 6 N at 2.18 to 2.23 Å. At a charge of −1, it has 6 N at 2.14 to 2.39 Å and 1 C at 2.25 Å, where Sc had 6 N at 2.18 to 2.23 Å, and lies 0.4 Å off the site. At a charge of −2, with one unpaired electron and 41% of the atoms' spin on one Hf and one Sc, it has 6 N at 2.13 to 2.44 Å and 1 C at 2.22 Å, where Sc had 6 N at 2.18 to 2.23 Å, and lies 0.4 Å off the site.", "By these energies the crystal can't form from N₂ at 1000 K and 1 bar (−1.03 eV for N), so the growth that needs the least of that gas is taken, whether or not it is the best.", "At a charge of −2 the defect can capture a hole from the valence-band top, which frees 4.33 eV. Its luminescence isn't settled, since its level (−1/−2) turns on whether one of its orbitals moves with a band edge, which is in doubt, so these numbers are only for information. The atoms then move, by 1.6 amu^½ Å in mass-weighted distance, and give 0.36 eV to phonons, so the emission peaks at 3.97 eV. Of that relaxation, 0.17 eV is the correction for the cell's size, mostly for the ions' polarisation beyond it. The motion and its forces are only those within the cell. By the forces that set off that motion, the phonons' mean energy is 74 meV, and so the Huang–Rhys factor is 4.9. That makes the band 0.39 eV wide at half its height in the cold, and 0.41 eV at 300 K. The two states' parabolas cross 10.8 eV up, which is the classical barrier to capture without light. Any error in HSE06's gap passes into these energies.", "These further numbers aren't settled. A state at a charge of 0 isn't counted, since a carrier might trap itself more deeply. If it is counted, then by r²SCAN's own states, at +1, 0, −1, −2 and −3, the metastable (+1/0) lies 0.18 eV below the conduction-band bottom. A carrier in a wide orbital is counted from its band edge there, and moves with it from r²SCAN to HSE06. The energy of an electron in a wide orbital depends on the cell. At its one k-point, the perfect crystal's lowest empty level lies 0.07 eV above the conduction-band bottom. At a charge of 0 the search for a trapped electron found one that is bound by 0.67 eV, but only 22% of it lies on its leading atom. The distortion that traps the electron costs 0.37 eV, so that its light would peak at 3.63 eV.", "The energy at a charge of −2 turns on whether one of its orbitals shifts with a band edge from r²SCAN to HSE06, so neither that nor its levels are settled. Whether a charge more negative than −1 is stable isn't known, since that turns on an energy that this method can't give.", "These numbers aren't settled, and are only for information. With the Fermi level at the valence-band top, the formation energy came out at 10.14 eV at a charge of −2 and 15.81 eV at −3. Counted from the valence-band top, the runs put the level (−1/−2) at 4.33 eV.", "With the Fermi level less than 1.87 eV above the valence-band top its energy is below zero, so it would form until it had pushed the Fermi level back."]}, "run_times": {"this_property": ["Our DFT code, r²SCAN single point, 7 runs: from 6 s (22 atoms, 32 k-points) to 36 s (66 atoms, 1 k-point, spin-polarised) on 4 vCPUs, summing to 2.5 min.", "Our DFT code, HSE06 single point with band energies (22 atoms, 25 k-points, bands at 6 k-points): 93 s on 16 vCPUs (AMD EPYC).", "Our DFT code, r²SCAN single point with band energies (22 atoms, 64 k-points, bands at 4 k-points): 9 s on 4 vCPUs (AMD EPYC).", "Our DFT code, r²SCAN DFPT Γ-point phonons, permittivity and Born charges with their ground state (22 atoms, 32 k-points, further k-points of its own for the field's response): 82 s on 4 vCPUs (Intel Xeon 6975P-C).", "pydefect, finite-size charge corrections, 30 runs: 2 to 6 s each on 4 vCPUs (AMD EPYC), summing to 87 s.", "Its runs, timed or not, include those on the perfect crystal, and any on an element, but not those behind its hull of competing phases."]}}